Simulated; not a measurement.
{"material": "Fd-3m LiGa(100) on Fm-3m PmPo(100)", "family": "joints between two conductors", "design": {"substrate": "PmPo", "film": "LiGa", "fit": 1}, "method": "One abrupt interface between two stoichiometric slabs in vacuum, at 0 K, with the film strained to the substrate. Indices are on the axes of each space group's standard setting. Each crystal was relaxed beforehand in r²SCAN+rVV10 in VASP. The learned potential PET-MAD ranked its faces and endings, and with D3 chose the arrangement, and but for magnetic metals and some other magnets set the film's thinning and inner displacements and each slab's far face, which DFT holds as they are. r²SCAN+rVV10 in our DFT code (PAW, 480 eV, dipole correction) relaxed up to 6 Å on each side of the interface, and the same atoms of each slab alone, for up to three pairs of endings. The values are those of the pair with the highest work of separation less the cost of its two cuts, which is the potential's less what the bare slabs gain in DFT.", "check_against_measurements": {"summary": "The works were compared with published values for 30 pairs. The 6 pairs of solid elements, whose values rest on estimated surface energies, were 0.27 J/m² off (root mean square), but the 24 of a metal on a carbide, nitride or boride, mostly measured as liquid drops and then raised by 28% (the median by which the solid metals' calculated surface energies exceed their liquids' measured surface tensions), were 1.3 J/m² too high on average, and their differences hardly beat predicting none (1.15 against 1.26 J/m²). The work functions of 41 faces, nearly all of elements, were 0.31 eV off, and 0.11 eV too low on average. Works between other compounds, and the distance, are unchecked. About a fifth of the library was added after this comparison: most of its magnets, ordered alloys and semimetals, every crystal of over 24 atoms, and those with Pr, Nd or a noble gas.", "properties": {"work of separation": {"bar": "missed, with an error in a change of 1.18 J/m², against a bar of 0.45 and 1.44 for predicting no change", "least_change_taken_as_resolved": "1.45 J/m²"}, "contact potential": {"bar": "missed, with an error in a change of 0.41 eV, against a bar of 0.30 and 0.82 for predicting no change", "least_change_taken_as_resolved": "0.45 eV"}}}, "warnings": ["The 4f electrons of Pm are held in the core, as for a trivalent atom, by pslibrary's PAW files with an added f projector that was set by agreement with VASP.", "Nothing tests how far the two crystals would react in time, or whether this interface could be grown. Other faces, endings or oxygen contents can give very different values."], "caution": "Some of these results are doubtful; see the notes after them.", "substrate": {"formula": "PmPo", "space_group": "Fm-3m", "lattice_lengths_A": [6.436, 6.436, 6.436], "face": "(100)", "cells_in_the_ending": 1, "outer_planes_before_relaxing": "PmPo, PmPo at 3.2 Å", "on_the_relaxed_bare_face": "each element's outermost atom lies at a depth of 0.0 Å for Po and 0.8 Å for Pm", "bare_work_function_eV": 3.36}, "film": {"formula": "LiGa", "space_group": "Fd-3m", "lattice_lengths_A": [6.139, 6.139, 6.139], "face": "(100)", "cells_in_the_ending": 1, "outer_planes_before_relaxing": "LiGa, LiGa at 1.5 Å", "on_the_relaxed_bare_face": "each element's outermost atom lies at a depth of 0.0 Å for Li and 0.4 Å for Ga", "note": "The lattice lengths are the unstrained crystal's, and the bare levels the strained film's.", "bare_work_function_eV": 3.77}, "fit": "1 cell of LiGa(100) on 1 of PmPo(100), with [01-1] along [011], in 20.7 Å² and 24 atoms; the film is strained by +4.8% and +4.8% in the plane and −4.0% along its normal", "values": {"work_of_separation_J_per_m2": 1.05, "shortest_distance_across_A": 2.9, "contact_potential_eV": 0.41}, "standard_errors": {}, "definitions": {"work_of_separation_J_per_m2": "The energy to part the interface into two relaxed slabs, with the film still strained.", "shortest_distance_across_A": "The shortest distance between an atom of the substrate and one of the film.", "contact_potential_eV": "The film's work function less the substrate's, on the bare faces that join."}, "search": ["the learned potential PET-MAD, with D3's dispersion, relaxed 32 placings, and has a work of separation of 1.16 J/m² for this one", "PmPo ends, before relaxing and in one cell of its face, in PmPo, PmPo at 3.2 Å", "LiGa ends, before relaxing and in one cell of its face, in LiGa, LiGa at 1.5 Å", "the potential has no spin, and was given La in place of Pm"], "other_endings": [], "bonding": "shortest distance across 2.90 Å (Ga–Pm, the film's atom first); contacts within 1.17 times their covalent radii and 0.7 Å of both atoms' shortest: Ga–Pm 4.8 per nm² at 2.90 Å, Li–Po 4.8 per nm² at 2.97 Å", "structure": {"cell_A": [[4.551, 0.0, 0.0], [0.0, 4.551, 0.0], [0.0, 0.0, 38.4]], "symbols": "Pm Po Pm Po Pm Po Pm Po Li Ga Li Ga Li Ga Li Ga Li Ga Li Ga Li Ga Li Ga", "substrate_atoms": 8, "positions_from_the_learned_potential_A": [[2.29, 2.28, 7.81], [0.01, 4.55, 7.21], [0.01, 0.0, 10.7], [2.28, 2.28, 10.96], [2.29, 2.28, 14.16], [0.01, 0.0, 14.19], [4.5, 4.54, 18.36], [2.26, 2.26, 17.37], [4.22, 4.53, 31.19], [1.94, 2.26, 30.87], [1.95, 4.53, 29.39], [4.21, 2.25, 29.48], [1.93, 2.25, 27.89], [4.22, 4.53, 27.93], [4.21, 2.25, 26.44], [1.94, 4.53, 26.42], [4.33, 4.53, 24.92], [1.85, 2.25, 24.96], [2.11, 4.52, 23.43], [4.03, 2.25, 23.5], [1.53, 2.26, 22.04], [4.35, 4.53, 21.94], [3.7, 2.25, 20.67], [2.08, 4.53, 20.54]], "relaxed_positions_A": [[2.29, 2.28, 7.81], [0.01, 4.55, 7.21], [0.01, 0.0, 10.7], [2.28, 2.28, 10.96], [2.79, 2.27, 13.98], [0.49, -0.0, 14.18], [5.24, 4.54, 17.7], [2.96, 2.27, 17.21], [3.45, 4.53, 31.35], [1.17, 2.27, 31.03], [1.18, 4.54, 29.55], [3.44, 2.26, 29.64], [1.16, 2.26, 28.05], [3.45, 4.53, 28.09], [3.44, 2.26, 26.6], [1.17, 4.53, 26.59], [3.47, 4.53, 25.03], [1.14, 2.26, 25.05], [1.19, 4.53, 23.49], [3.39, 2.26, 23.56], [1.06, 2.26, 22.01], [3.44, 4.53, 21.98], [3.29, 2.26, 20.17], [1.16, 4.53, 20.56]], "largest_force_eV_per_A": 0.019}, "notes_on_the_results": {"warnings": ["In the joined cell, through much of the slab of PmPo, some distances between neighbours have changed by about 0.3 Å beyond any strain, so it may no longer have the structure that is named."]}, "run_times": ["structure search with the learned potential PET-MAD and D3 (24 atoms): 83 s on 16 vCPUs (Intel Xeon).", "r²SCAN+rVV10 relaxation of a slab in our DFT code, 2 runs (8 to 24 atoms): 29 to 221 s each on 16 vCPUs (AMD EPYC).", "r²SCAN+rVV10 single point of a slab in our DFT code, 2 runs (8 to 24 atoms): 24 to 82 s each on 16 vCPUs (AMD EPYC, Intel Xeon).", "r²SCAN+rVV10 relaxation of a slab in our DFT code (16 atoms): 21 s on 16 vCPUs (AMD EPYC).", "r²SCAN+rVV10 single point of a slab in our DFT code (16 atoms): 16 s on 16 vCPUs (AMD EPYC)."]}